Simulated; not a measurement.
{"formula": "LaMg2MnN4", "space_group": "Pmn2_1", "property": "band gap", "method": {"name": "HSE06, without phonons or spin–orbit coupling", "program": "dft", "known_error": "In our tests on 44 magnetic insulators of 3d metals, HSE06 missed the measured gap, mostly an edge of absorption, by 0.7 eV on average, and was usually too wide."}, "notes": ["The least direct gap is taken within one spin.", "HSE06's band edges were sought on its k-mesh, at points where the ground state's bands lie at or near their edges, and where its own levels pointed to a narrower gap. So a place that symmetry doesn't fix is usually taken from those bands, and is only rough.", "Coordinates of k are in the reciprocal axes of the conventional cell.", "The remaining notes are on the crystal's structure and ground state.", "r²SCAN can choose the wrong magnetic order, or give one to a crystal that really has none."], "caution": "The crystal's structure or ground state is in some doubt; see the notes after the results.", "values": {"band_gap_eV": 2.06, "gap_type": "indirect", "valence_top_at": "near k = (0.5, 0.13, 0.19)", "conduction_bottom_at": "near k = (0, 0.28, 0)", "least_direct_gap_eV": 2.13, "least_direct_gap_at": "near k = (0, 0.23, 0)"}, "structure": {"cell": {"a": 7.055, "b": 5.747, "c": 5.432}, "sites": [["La", "2a", 0, 0.1443, 0], ["Mg", "4b", 0.2438, 0.3415, 0.4888], ["Mn", "2a", 0, 0.8069, 0.482], ["N", "2a", 0, 0.1206, 0.5231], ["N", "2a", 0, 0.7577, 0.1583], ["N", "4b", 0.2037, 0.6779, 0.6128]], "relaxed_in": "r²SCAN", "starting_structure": "a calculated one from the Alexandria database"}, "ground_state": {"method": "r²SCAN", "program": "dft", "energy_above_hull_meV_per_atom": 82, "band_gap_eV": 0.94, "magnetic_order": "ferromagnetic", "kind_of_order_is_decided_in_this_method": false}, "notes_on_the_results": {"notes": ["Both edges belong to the majority spin.", "The remaining notes are on the crystal's structure and ground state.", "The magnetic order is undecided, since the lowest states are too close to rank with confidence.", "The gap depends on the order: in r²SCAN and on the same k-points, another state, with opposed spins and no net moment, has a gap that is 0.18 eV wider."]}, "run_times": {"this_property": ["HSE06 single point with band energies (16 atoms, 36 k-points, bands at 8 k-points, spin-polarised): 53 s on 16 vCPUs (AMD EPYC)."]}}